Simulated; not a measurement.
{"formula": "Hf4NiCu", "space_group": "P4/mmm", "property": "relaxed structure and formation energy", "method": {"name": "r²SCAN", "program": "dft", "known_error": "On magnetic metals in our tests, it missed measured formation enthalpies by 0.08 eV per atom and volumes by 2% on average. Its competing phases and elements may have used any of our builds. Put on one zero, their energies agreed within 0.13 meV per atom in nine of ten, but about one magnetic run in fifty ended in another state."}, "notes": ["A learned potential took the relaxation's first steps, and DFT finished it. No distortion of lower symmetry was looked for, except any that an order of spins or orbitals brings, so the crystal may be unstable against one.", "The hull is built from a list of measured and predicted phases of these elements, in the same method. Most of those were relaxed by a learned potential and then loosely by DFT, which in a few left the potential's cell as it was.", "In our tests the cohesive energies of 22 transition metals missed by 0.4 eV per atom on average, and a compound carries its elements' errors in proportion.", "The states at the Fermi level are averaged over about 0.1 eV.", "A label such as Hf1 counts that element's sites, in the structure's order.", "The formation energy is relative to hcp Hf, ferromagnetic fcc Ni and fcc Cu.", "Our list of phases has no other structure of this formula, so none was compared."], "caution": "Some of these results are doubtful; see the notes after them.", "values": {"formation_energy_eV_per_atom": -0.217, "energy_above_hull_meV_per_atom": 26, "cohesive_energy_eV_per_atom": 5.88, "band_gap_eV": 0.0, "states_at_fermi_level_per_eV_per_atom": 0.62, "unenhanced_sommerfeld_coefficient_mJ_per_K2_per_mol_of_atoms": 1.47, "density_g_per_cm3": 12.76, "volume_Å3_per_atom": 18.14, "magnetic_order": "antiferromagnetic", "kind_of_order_is_decided_in_this_method": false, "net_moment_μB_per_formula_unit": 0.0, "dimensions_of_bonding": 3, "is_polar": false, "nearest_neighbours_Å": {"Hf–Ni": 2.76, "Hf–Cu": 2.83}, "neighbours": {"Hf1": "4 Cu at 2.83 Å and 9 Hf (4 at 3.05, 4 at 3.17 and 1 at 3.47 Å)", "Hf2": "4 Ni at 2.76 Å and 9 Hf (4 at 3.05, 4 at 3.17 and 1 at 3.22 Å)", "Ni": "8 Hf at 2.76 Å and 4 Ni at 3.17 Å", "Cu": "8 Hf at 2.83 Å and 4 Cu at 3.17 Å [distorted cuboctahedron]"}, "lowest_mixture_of_other_formulas": [{"formula": "Hf2Cu", "space_group": "I4/mmm", "share_of_atoms": 0.5, "formation_energy_eV_per_atom": -0.153, "structure_is_from": "the Materials Project"}, {"formula": "HfNi", "space_group": "Cmcm", "share_of_atoms": 0.333, "formation_energy_eV_per_atom": -0.5, "structure_is_from": "the Materials Project"}, {"formula": "Hf", "share_of_atoms": 0.167}], "energy_above_that_mixture_meV_per_atom": 26}, "structure": {"cell": {"a": 3.167, "c": 10.85}, "sites": [["Hf", "2g", 0, 0, 0.3399], ["Hf", "2h", 0.5, 0.5, 0.1485], ["Ni", "1a", 0, 0, 0], ["Cu", "1d", 0.5, 0.5, 0.5]], "relaxed_in": "r²SCAN", "before_relaxation": {"source": "a calculated one from the Alexandria database", "space_group": "P4/mmm", "cell": {"a": 3.187, "c": 10.889}, "sites": [["Hf", "2g", 0, 0, 0.3396], ["Hf", "2h", 0.5, 0.5, 0.1489], ["Ni", "1a", 0, 0, 0], ["Cu", "1d", 0.5, 0.5, 0.5]]}}, "notes_on_the_results": {"notes": ["The relaxed crystal is itself among the listed phases, one from Alexandria.", "The magnetic order is undecided, since the lowest states are too close to rank with confidence. Only some starts reach its moments, and DFT often gives such a metal moments that the real one lacks, so this one's may not be real.", "Its bands and formation energy have no values with spin–orbit coupling, since the further runs for that didn't find the crystal's magnetic state again. Those runs have no gap, with the coupling or without it."]}, "run_times": {"relaxation_and_ground_state": ["The learned potential PET-OMat, first guess at the structure, which DFT may not use (6 atoms): 8 s on 4 vCPUs (AMD EPYC).", "r²SCAN single point, 12 runs: from 14 s (6 atoms, 288 k-points, light settings) to 90 s (6 atoms, 768 k-points, spin-polarised) on 4 vCPUs (Intel Xeon), summing to 10 min.", "r²SCAN single point (12 atoms, 384 k-points, spin-polarised): 29 s on 16 vCPUs (Intel Xeon).", "r²SCAN relaxation, 3 runs (6 atoms): from 8 s (768 k-points, 4 steps) to 17 s (392 k-points, spin-polarised, 6 steps) on 16 vCPUs (AMD EPYC), summing to 38 s.", "r²SCAN single point with band energies (12 atoms, 384 k-points, bands at 121 k-points, spin-polarised): 29 s on 16 vCPUs (AMD EPYC).", "r²SCAN single point with density of states, 2 runs (12 atoms, 147 k-points, 1,176-point k-mesh for the density of states, spin-polarised): 27 to 35 s each on 16 vCPUs (AMD EPYC).", "r²SCAN+SOC single point with density of states (12 atoms, 147 k-points, 1,176-point k-mesh for the density of states): 1.9 min on 16 vCPUs (AMD EPYC).", "Together these used 1.9 vCPU-hours."]}}